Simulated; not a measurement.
{"formula": "Cd2SnGeP4", "space_group": "I-4", "property": "point defect", "of": {"defect": "Sn vacancy"}, "method": {"name": "r²SCAN supercell at one k-point, searched from several starting structures in PBEsol, corrected for its size, and set against HSE06's band edges", "program": "VASP 6.6.1, with our DFT code for the band edges and the permittivity, and pydefect 0.10.1 for the correction", "known_error": "This sort of defect wasn't checked systematically, but donors' levels deeper than 0.1 eV were 0.4 eV from measured ones on average, and anion vacancies' 0.6 eV; formation energies were 0.5 eV off for Schottky and Frenkel pairs, nearly all in halides, and a like calculation of neutral oxygen vacancies was 0.8 eV off."}, "notes": ["At a charge of −2 or above, the vacancy's holes can bond the anions around it in many ways. So further starting structures brought those anions together, or moved one towards the empty site. The most promising new structures, if any, were also relaxed in r²SCAN, and count where it finds them clearly lower. A still lower one isn't ruled out."], "structure": {"cell": {"a": 5.845, "c": 11.227}, "sites": [["Cd", "2a", 0, 0, 0], ["Cd", "2c", 0, 0.5, 0.25], ["Sn", "2b", 0, 0, 0.5], ["Ge", "2d", 0, 0.5, 0.75], ["P", "8g", 0.2293, 0.2649, 0.6309]], "relaxed_in": "r²SCAN", "starting_structure": "a calculated one from the Open Quantum Materials Database"}, "values": {"host_band_gap_eV": 1.4, "stable_charges": [2, 0], "further_charges_may_be_stable": true, "transition_levels": [{"charges": "+2/0", "above_valence_band_eV": 0.4, "below_conduction_band_eV": 1.0}], "formation_energy_with_fermi_level_at_valence_band_top_eV": {"+2": 1.08, "+1": 1.48, "0": 1.88, "-1": 3.47, "-2": 4.93, "-3": 6.98, "-4": 8.22}, "formation_energy_with_fermi_level_in_mid_gap_eV": 1.88, "growth_for_these_energies": {"favours_the_defect": "most", "chemical_potentials_from_elements_at_0_K_eV": {"Sn": -0.1}, "in_equilibrium_with": ["solid CdSnP₂ from the Materials Project", "solid CdP₂ from the Materials Project"]}, "opposite_growth": {"chemical_potentials_from_elements_at_0_K_eV": {"Sn": -0.03}, "in_equilibrium_with": ["elemental Ge", "solid CdGeP₂ from the Materials Project", "solid CdSnP₂ from the Materials Project"], "adds_to_formation_energy_eV": 0.07}, "capture_of_a_carrier": {"charge_before": 2, "captures": "electron", "zero_phonon_line_eV": 1.0, "relaxation_energy_eV": 0.49, "mean_phonon_energy_meV": 18, "huang_rhys_factor": 27.9, "classical_barrier_to_nonradiative_capture_eV": 0.13, "emission_peak_if_radiative_eV": 0.5, "emission_width_at_300_K_eV": 0.38}}, "ground_state": {"method": "r²SCAN", "program": "our DFT code", "energy_above_hull_meV_per_atom": 4, "magnetic_order": "none"}, "notes_on_the_results": {"notes": ["Charges from +2 to −4 were calculated, in a supercell of 48 atoms whose images lie 10.8 Å apart. There, at one mean-value k-point, away from Γ, VASP relaxed 43 defect structures with PBEsol, and then, with r²SCAN, the best at each charge that the defect held. A relaxation stops, often at its first step in the second functional, once it is predicted to gain under 4 meV more in the first or 8 meV in the second, and that gain is counted. One that runs out of steps may have up to 50 meV left. The size correction (after Kumagai and Oba) uses a static permittivity of 13.4.", "Aligned by the mean electrostatic potential, HSE06's valence-band top lies 0.25 eV below r²SCAN's, and its conduction-band bottom 0.13 eV above r²SCAN's, whose gap is 1.01 eV with the supercell's settings. These values leave out spin–orbit coupling, which hardly changes the ground state's gap. Unless it is said below, a deep level stays put while those edges move, so its depth changes by that edge's shift.", "The level (+2/0) takes more than one electron at once, but there the charge +1 lies 0.00 eV higher, so near that a negative U isn't shown. No negative state was found to be stable in the gap (though the crossing (0/−1) lies only 0.19 eV inside the conduction band).", "At a charge of 0, one P atom nearby moves 2.5 Å, into the empty site, and then has 3 P at 2.22 to 2.27 Å. At a charge of +2, one P atom nearby moves 2.5 Å, into the empty site, and then has 3 P at 2.22 to 2.26 Å.", "At a charge of −2 it or the atoms near it can rearrange, but the best such structure that was found misses being stable by 0.26 eV where it comes nearest: one P atom nearby moves 2.5 Å, into the empty site, and then has 3 P at 2.22 to 2.29 Å.", "These energies put the crystal 4 meV per atom above its competing phases of other formulas, which is within the functional's error, so it is taken as level with them, which narrows the chemical potentials' range or fixes them.", "At a charge of +2 the defect can capture an electron from the conduction-band bottom, which frees 1.00 eV. The atoms then move, by 4.8 amu^½ Å in mass-weighted distance, and give 0.49 eV to phonons, so the emission peaks at 0.50 eV. By the forces that set off that motion, the phonons' mean energy is 18 meV, and so the Huang–Rhys factor is 28. That makes the band 0.22 eV wide at half its height in the cold, and 0.38 eV at 300 K. The two states' parabolas cross 0.13 eV up, which is the classical barrier to capture without light. Any error in HSE06's gap passes into these energies. This capture is at the level (+2/+1), 0.40 eV above the valence-band top and 1.00 eV below the conduction-band bottom. That isn't among the levels above, since the state at a charge of +1 misses being stable by 0.00 eV where it comes nearest. In that state, with one unpaired electron and 41% of the atoms' spin on one Ge, one P atom nearby moves 2.5 Å, into the empty site, and then has 3 P at 2.22 to 2.26 Å. Stiff modes rule the phonons' mean energy, so the Huang–Rhys factor is a lower bound. In our tests in GaN, this method's emission peaks were 0.15 to 0.9 eV too low.", "The size correction reaches 3.3 eV, so the energy at a charge of −3 and −4 is less sure. At a charge of 0 and +2 it has in effect become P on Sn's site beside a vacancy of P. No barrier to that change was calculated, so a plain vacancy may persist, with other levels. Only the nearest neighbours are listed, so longer bonds may be left out.", "The remaining notes are on the crystal's structure and ground state.", "At its size, the gap in r²SCAN is typically 20 to 40% too narrow, by our tests, and can be under half the real one."]}, "run_times": {"this_property": ["Our DFT code, r²SCAN single point (8 atoms, 4×4×4 k-mesh): 6 s on 4 vCPUs (Intel Xeon 6975P-C).", "Our DFT code, HSE06 single point with band energies (8 atoms, 75 k-points, bands at 3 k-points): 63 s on 16 vCPUs (AMD EPYC).", "Our DFT code, r²SCAN single point with band energies (8 atoms, 5×5×5 k-mesh, bands at 4 k-points): 11 s on 4 vCPUs (AMD EPYC).", "Our DFT code, r²SCAN DFPT Γ-point phonons, permittivity and Born charges with their ground state (8 atoms, 128 k-points, further k-points of its own for the field's response): 97 s on 16 vCPUs (AMD EPYC).", "pydefect, finite-size charge corrections, 43 runs: 2 to 3 s each on 4 vCPUs, summing to 97 s.", "Its runs, timed or not, include those on the perfect crystal, and any on an element, but not those behind its hull of competing phases."]}}